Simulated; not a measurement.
{"formula": "Sr2CaAsN", "space_group": "Imma", "property": "spin–orbit splittings at the band edges", "method": {"name": "r²SCAN with spin–orbit coupling", "program": "dft", "known_error": "In our tests on 11 semiconductors with no atom heavier than tellurium, r²SCAN's split-off energies were typically 5% under the measured ones (in Carrier and Wei, arXiv:cond-mat/0403409), while its gaps are usually too narrow, and its spin splittings have had only one test against measurement (Sakano et al., arXiv:1205.3005)."}, "notes": ["The bands, and so the gap, were made self-consistent with spin–orbit coupling, with no atom moved.", "The crystal has an inversion, which with time reversal keeps every level twofold, so no band's spins are split."], "caution": "The crystal's structure or ground state is in some doubt; see the notes after the results.", "structure": {"cell": {"a": 7.134, "b": 9.409, "c": 7.241}, "sites": [["Sr", "8g", 0.25, 0.0302, 0.25], ["Ca", "4e", 0, 0.25, 0.9323], ["As", "4e", 0, 0.25, 0.516], ["N", "4a", 0, 0, 0]], "relaxed_in": "r²SCAN+rVV10", "starting_structure": "a calculated one, made by putting other elements into a structure from the Materials Project or the Crystallography Open Database and relaxing it with the learned potential PET-OMat"}, "values": {"r²SCAN_gap_without_the_coupling_eV": 0.73, "r²SCAN_gap_with_the_coupling_eV": 0.73, "valence_top_at": "Γ", "conduction_bottom_at": "Γ", "valence_spin_splitting_meV": 0, "valence_spin_splitting_coefficient_α_eV_Å": 0, "conduction_spin_splitting_meV": 0, "conduction_spin_splitting_coefficient_α_eV_Å": 0}, "ground_state": {"method": "r²SCAN+rVV10", "program": "dft", "energy_above_hull_meV_per_atom": 16, "magnetic_order": "none"}, "notes_on_the_results": {"notes": ["Without the coupling, the valence edge at Γ has three levels within 224 meV. With it, the second pair of levels there lies 153 meV lower than the first, and the third 237 meV lower. The closest fit to one threefold level has a split-off energy of 66 meV. That doesn't count as a value, since unrelated levels can fit an energy so far under their spread by chance.", "Without the coupling, the conduction edge isn't a threefold level that lies clear of the other bands, so it gets no split-off energy.", "The remaining notes are on the crystal's structure and ground state.", "At its size, the gap in r²SCAN+rVV10 is typically 20 to 40% too narrow, by our tests, and can be under half the real one."]}, "run_times": {"this_property": ["r²SCAN single point, 2 runs (10 atoms): 4 s (48 k-points) and 9 s (192 k-points) on 4 vCPUs.", "r²SCAN single point with band energies (10 atoms, 108 k-points, bands at 95 k-points): 5 s on 16 vCPUs (AMD EPYC).", "r²SCAN single point with band energies (10 atoms, 108 k-points, bands at 4 k-points): 9 s on 4 vCPUs (Intel Xeon 6975P-C).", "r²SCAN+SOC single point with band energies (10 atoms, 4×4×4 k-mesh, with a search for the band edges over many further k-points): 12 s on 16 vCPUs (AMD EPYC).", "Together these used 6.0 vCPU-minutes."]}}